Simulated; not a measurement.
{"formula": "AgInTe2", "space_group": "I-42d", "property": "core-level binding energy in X-ray photoemission", "of": {"line": "Te 3d5/2"}, "method": {"name": "HSE06 without the valence electrons' spin–orbit coupling, with a core electron taken out of one atom in a supercell of 64 atoms, and the valence electrons relaxed (ΔSCF)", "program": "dft", "known_error": "In our tests without moments, this calculation in HSE06 put 15 measured lines of elements past Ti too low by 0.4 to 2.8 eV, so only differences between one element's crystals should be set against measurements."}, "notes": ["The hole leaves the supercell charged. The DFT code adds 0.16 eV for its periodic images, with the electrons' permittivity of 9.7 to 9.9 that it gives in r²SCAN.", "Counted from the valence band's top, an energy tells as much of that top as of the atom's charge, and a spectrum that is counted from the Fermi level would lie higher.", "If the valence band's top is mainly of the p states of Te, spin–orbit coupling would raise it, and the energy with it, by tenths of an eV.", "The energies are the calculation's own, with no measured line to set their scale. In the supercell, the DFT code's search for a lower state of the electrons was off. Satellites, vibrations and surfaces are left out.", "The remaining notes are on the crystal's structure and ground state.", "r²SCAN+rVV10 puts Cu's and Ag's filled d levels too high, so such a compound's gap is typically 0.6 to 1.1 eV too narrow, and can close.", "With spin–orbit coupling a gap in r²SCAN+rVV10 is usually too narrow, so it needn't be nearer the real one than the gap without."], "values": {"binding_energy_from_the_valence_band_top_eV": 569.29, "counted_from": "the valence band's top"}, "structure": {"cell": {"a": 6.476, "c": 12.758}, "sites": [["Ag", "4a", 0, 0, 0], ["In", "4b", 0, 0, 0.5], ["Te", "8d", 0.2457, 0.25, 0.125]], "relaxed_in": "r²SCAN+rVV10", "starting_structure": "a measured one from the Crystallography Open Database"}, "ground_state": {"method": "r²SCAN+rVV10", "program": "dft", "energy_above_hull_meV_per_atom": 0, "magnetic_order": "none"}, "notes_on_the_results": {"notes": ["The same calculation in plain r²SCAN gives 572.25 eV. Part of that difference is the core's own, and alike in all of the element's crystals."]}, "run_times": {"this_property": ["HSE06 single point (8 atoms, 72 k-points): 31 s on 16 vCPUs (AMD EPYC).", "r²SCAN DFPT permittivity and Born charges with their ground state (8 atoms, 147 k-points, 147-point k-mesh for the density and further k-points of its own for the field's response): 49 s on 16 vCPUs (AMD EPYC).", "pydefect, image-charge correction: 2 s on 4 vCPUs (AMD EPYC).", "HSE06 ΔSCF core-level binding energy from a ground state and a spin-polarised core-hole run (64 atoms, 9 k-points): 3.1 h on 32 vCPUs (Intel Xeon).", "r²SCAN+rVV10 single point (8 atoms, 72 k-points): 8 s on 4 vCPUs (AMD EPYC).", "r²SCAN single point (8 atoms, 72 k-points): 9 s on 4 vCPUs (AMD EPYC).", "r²SCAN ΔSCF core-level binding energy from a ground state and a spin-polarised core-hole run (64 atoms, 9 k-points): 5.8 min on 16 vCPUs (AMD EPYC).", "Together these used 101 vCPU-hours."]}}